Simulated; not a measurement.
{"formula": "Cs2Co3ScF12", "space_group": "P-1", "property": "a calculation that gave no result", "of": {"calculation": "magnetocrystalline anisotropy", "settings": {"functional": "r2SCAN", "self-consistent": false}}, "method": {"name": "magnetocrystalline anisotropy, for the crystal as relaxed in r²SCAN+U (U = 2.3 eV on Co)", "program": "dft"}, "notes": ["The remaining notes are on the crystal's structure and ground state.", "In our tests on five chlorides and bromides, the gap in r²SCAN with a U was up to 1.5 eV too narrow. We have tested no fluoride, whose gap may be several eV too narrow.", "r²SCAN+U can choose the wrong magnetic order, or give one to a crystal that really has none.", "With a U, an order of the d orbitals can distort a crystal far more than it really does."], "caution": "The crystal's structure or ground state is in some doubt; see the notes after the results.", "structure": {"cell": {"a": 7.336, "b": 7.36, "c": 7.458, "alpha": 60.96, "beta": 61.01, "gamma": 60.45}, "sites": [["Cs", "2i", 0.3805, 0.3838, 0.3516], ["Co", "1a", 0, 0, 0], ["Co", "1c", 0, 0.5, 0], ["Co", "1d", 0.5, 0, 0], ["Sc", "1b", 0, 0, 0.5], ["F", "2i", 0.0733, 0.6794, 0.6762], ["F", "2i", 0.0836, 0.0669, 0.6748], ["F", "2i", 0.0871, 0.6808, 0.0567], ["F", "2i", 0.3217, 0.9296, 0.3089], ["F", "2i", 0.327, 0.3081, 0.9404], ["F", "2i", 0.3267, 0.9389, 0.9323]], "relaxed_in": "r²SCAN+U (U = 2.3 eV on Co)", "starting_structure": "a calculated one from the Alexandria database"}, "ground_state": {"method": "r²SCAN+U", "program": "dft", "energy_above_hull_meV_per_atom": 0, "magnetic_order": "ferrimagnetic", "kind_of_order_is_decided_in_this_method": false}, "notes_on_the_results": {"notes": ["The anisotropy is not settled, since the spins' response to spin–orbit coupling comes out unstable. An unstable response may be the method's fault, or the calculated collinear order may be no minimum.", "The remaining notes are on the crystal's structure and ground state.", "The crystal's relaxation began in space group R-3m with 18 atoms in the primitive cell, and didn't keep that symmetry.", "The magnetic order is undecided, since the runs disagree on how the lowest states rank.", "Against the structure on which the magnetic orders were first compared, the lowest one's relaxation shifts atoms by up to 0.12 Å."]}, "run_times": {"this_calculation": ["r²SCAN single point with force-theorem magnetic anisotropy, stopped by an error, 3 runs (18 atoms, 60 k-points, spin-polarised): 4.9 to 10 min each on 16 vCPUs (Intel Xeon), summing to 23 min."]}}